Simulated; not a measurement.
{"formula": "Ag2MgInF7", "space_group": "Imma", "property": "point defect", "of": {"defect": "F vacancy", "site": ["F", "8h", 0, 0.1012, 0.269]}, "method": {"name": "r²SCAN supercell at one k-point, searched from several starting structures in PBEsol, corrected for its size, and set against HSE06's band edges", "program": "VASP 6.6.1, with our DFT code for the band edges and the permittivity, and pydefect 0.10.1 for the correction", "known_error": "Seven anion vacancies' levels were 0.6 eV from measured ones on average; formation energies were 0.5 eV off for Schottky and Frenkel pairs, nearly all in halides, and a like calculation of neutral oxygen vacancies was 0.8 eV off."}, "notes": ["The remaining notes are on the crystal's structure and ground state.", "r²SCAN puts Cu's and Ag's filled d levels too high, so such a compound's gap is typically 1 to 2 eV too narrow, and can close."], "caution": "Some of these results are doubtful; see the notes after them.", "values": {"stable_charges": null, "transition_levels": null, "formation_energy_with_fermi_level_at_valence_band_top_eV": null, "formation_energy_with_fermi_level_in_mid_gap_eV": null}, "structure": {"cell": {"a": 7.466, "b": 10.582, "c": 7.803}, "sites": [["Ag", "4a", 0, 0, 0], ["Ag", "4c", 0.25, 0.25, 0.25], ["Mg", "4d", 0.25, 0.25, 0.75], ["In", "4b", 0, 0, 0.5], ["F", "4e", 0, 0.25, 0.8153], ["F", "8h", 0, 0.1012, 0.269], ["F", "16j", 0.2073, 0.1191, 0.5709]], "relaxed_in": "r²SCAN", "starting_structure": "a calculated one from the Materials Cloud three-dimensional crystals database, as copied in the data set Massive Atomic Diversity"}, "ground_state": {"method": "r²SCAN", "program": "our DFT code", "energy_above_hull_meV_per_atom": 9, "magnetic_order": "none"}, "notes_on_the_results": {"notes": ["Charges from +1 to −1 were calculated, in a supercell of 88 atoms whose images lie 10.8 Å apart. There, at one mean-value k-point, away from Γ, VASP relaxed eight defect structures with PBEsol, and then, with r²SCAN, the best at each charge that the defect held. A relaxation stops, often at its first step in the second functional, once it is predicted to gain under 4 meV more in the first or 8 meV in the second, and that gain is counted. One that runs out of steps may have up to 50 meV left. The size correction (after Kumagai and Oba) uses a static permittivity taken as 6 to 24 by axis. In our DFT code's perturbation theory with r²SCAN a polar vibration is too near zero in frequency to fix the permittivity, and that vibration is taken as real and very soft. Of two sites it is on the one that is lowest at a charge of +1, by 0.07 eV in PBEsol. Its other charges were started only there, and on another site its levels may differ.", "The band edges are HSE06's, by our DFT code, 3.4 eV apart. Aligned by the mean electrostatic potential, HSE06's valence-band top lies 1.10 eV below r²SCAN's, and its conduction-band bottom 0.55 eV above r²SCAN's, whose gap is 1.79 eV with the supercell's settings. Unless it is said below, a deep level stays put while those edges move, so its depth changes by that edge's shift.", "The defect's levels aren't settled, since at a charge of 0 and −1 the whole cell rearranged. Started from the same rearrangement, the perfect supercell falls by 0.41 eV in PBEsol, so at the search's rough settings the crystal itself isn't stable.", "The study goes on without counting those runs of the defect, so none of the numbers below is settled. That leaves no calculated state at a charge of 0 and −1, though one there may be stable. It may lie far lower, so any formation energy below may be far too high, and any charge beyond those that were calculated is a guess. Started from the distortion around one of the defect's states, the perfect supercell falls by 0.41 eV in PBEsol, and each state's energy may hold a gain of that kind. As the Fermi level rises through the gap, the defect's charge goes from +1 to 0. (+1/0) isn't settled: at a charge of 0, a state that holds its electron may be missing. It isn't known whether the defect can turn negative.", "At a charge of +1, its nearest In (at first 2.10 Å away) moves about 0.3 Å outwards, and its 3 nearest Ag (at first 2.36 to 2.45 Å away) move about 0.15 Å inwards.", "Formation energy, not settled: 1.38 eV with the Fermi level in mid-gap (−0.34 eV at the valence-band top and 3.07 eV or less at the conduction-band bottom), under the conditions of growth that favour the defect most, with a chemical potential, counted from the element at 0 K, of −2.31 eV for F, in equilibrium with solid Ag₂InF₅ from Alexandria, solid Ag₂F from the Materials Project and solid InF₃ from the Materials Project. Under the conditions that favour it least, it costs 0.75 eV more. Where the energy is below zero, the defect would form until it had moved the Fermi level. These energies put the crystal 9 meV per atom above its competing phases of other formulas, which is within the functional's error, so it is taken as level with them, which narrows the chemical potentials' range or fixes them.", "At a charge of 0 and −1 at least one starting structure didn't settle, or rearranged the whole cell, and is left out. It didn't settle on every site, so a lower one may have been missed. Not every starting structure settled in the search for a distortion that traps an electron at a charge of +1, so a lower state at a charge of 0 may have been missed.", "These further numbers aren't settled. States at a charge of 0 and −1 aren't counted, since the whole cell rearranged. If they are counted, then by r²SCAN's own states, at +1, 0 and −1, (+1/−1) lies 1.61 eV below the conduction-band bottom, the metastable (+1/0) lies 1.34 eV below the conduction-band bottom and the uncounted state at a charge of 0 misses being stable by 0.27 eV. A rearranged cell's energy may include the 0.41 eV that the perfect supercell gains too. At a charge of 0 the search for a trapped electron found one that is bound by 1.59 eV, but its level reached the gap's other edge, where this method can't follow it. The distortion that traps the electron costs 1.26 eV, so that its light would peak at 0.60 eV."]}, "run_times": {"this_property": ["Our DFT code, r²SCAN single point (22 atoms, 3×3×3 k-mesh): 9 s on 4 vCPUs (AMD EPYC).", "Our DFT code, HSE06 single point with band energies (22 atoms, 3×3×3 k-mesh, bands at 1 k-point): 73 s on 16 vCPUs (AMD EPYC).", "Our DFT code, r²SCAN single point with band energies (22 atoms, 4×4×4 k-mesh, bands at 4 k-points): 15 s on 4 vCPUs (AMD EPYC).", "Our DFT code, r²SCAN DFPT Γ-point phonons, permittivity and Born charges with their ground state (22 atoms, 48 k-points, further k-points of its own for the field's response): 1.9 min on 16 vCPUs (AMD EPYC).", "pydefect, finite-size charge corrections, 15 runs: 2 to 3 s each on 4 vCPUs, summing to 37 s.", "Its runs, timed or not, include those on the perfect crystal, and any on an element, but not those behind its hull of competing phases."]}}